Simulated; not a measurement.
{"formula": "AlVSbO6", "space_group": "P4_2nm", "property": "relaxed structure and formation energy", "method": {"name": "r²SCAN+U (U = 1 eV on V)", "program": "dft", "known_error": "On oxides and halides with a U in our tests, it missed measured formation enthalpies by 0.03 eV per atom and volumes by 1% on average. Its competing phases and elements may have used any of our builds. Put on one zero, their energies agreed within 0.13 meV per atom in nine of ten, but about one magnetic run in fifty ended in another state."}, "notes": ["A learned potential took the relaxation's first steps, and DFT finished it. No distortion of lower symmetry was looked for, except any that an order of spins or orbitals brings, so the crystal may be unstable against one.", "The values with spin–orbit coupling rest on a further run, with no atom moved and the spins started along c. All the others leave it out.", "The hull is built from a list of measured and predicted phases of these elements, in the same method. Most of those were relaxed by a learned potential and then loosely by DFT, which in a few left the potential's cell as it was.", "The energies of the metals with a U, and of O₂, F₂ and Cl₂, each have a shift that is fitted to measured formation enthalpies.", "A label such as O1 counts that element's sites, in the structure's order.", "The formation energy is relative to fcc Al, V's fitted energy, rhombohedral Sb and O₂'s fitted energy.", "Our list of phases has no other structure of this formula, so none was compared.", "In our tests on six oxides and oxyhalides of Ti or V with one d electron, the gap in r²SCAN with a U was 0.1 to 0.7 eV too narrow in three, but about 0.8 too wide in the three whose measured gaps are only 0.1 to 0.2 eV.", "r²SCAN+U can choose the wrong magnetic order, or give one to a crystal that really has none.", "A U can give moments to a compound with one d electron that really has none, as it does the metal SrVO₃, and VO₂, whose ions really pair."], "caution": "Some of these results are doubtful; see the notes after them.", "values": {"formation_energy_eV_per_atom": -2.444, "energy_above_hull_meV_per_atom": 0, "band_gap_eV": 1.7, "gap_is_direct": false, "least_direct_gap_eV": 1.74, "density_g_per_cm3": 5.42, "volume_Å3_per_atom": 10.06, "magnetic_order": "antiferromagnetic", "kind_of_order_is_decided_in_this_method": true, "net_moment_μB_per_formula_unit": 0.0, "formation_energy_with_spin_orbit_eV_per_atom": -2.439, "band_gap_with_spin_orbit_eV": 1.69, "dimensions_of_bonding": 3, "is_polar": true, "nearest_neighbours_Å": {"Al–O": 1.89, "V–O": 1.92, "Sb–O": 1.97}, "neighbours": {"Al": "6 O (2 at 1.89, 2 at 1.91 and 2 at 1.93 Å) [AlO₆ octahedron, angles 79 to 100°]", "V": "6 O (2 at 1.92, 2 at 1.94 and 2 at 1.95 Å) [VO₆ octahedron, angles 77 to 101°]", "Sb": "6 O (2 at 1.97, 2 at 1.98 and 2 at 1.99 Å) [SbO₆ octahedron, angles 79 to 101°]", "O1": "1 Al at 1.89 Å, 1 V at 1.94 Å and 1 Sb at 1.97 Å", "O2": "1 V at 1.92 Å, 1 Al at 1.93 Å and 1 Sb at 1.99 Å", "O3": "1 Al at 1.91 Å, 1 V at 1.95 Å and 1 Sb at 1.98 Å"}, "shortest_distances_of_other_pairs_Å": {"Al–V": 2.97, "V–Sb": 2.99, "Al–Sb": 3.0}, "lowest_mixture_of_other_formulas": [{"formula": "AlSbO4", "space_group": "I4_1md", "share_of_atoms": 0.333, "formation_energy_eV_per_atom": -2.412, "structure_is_from": "OQMD"}, {"formula": "AlVO4", "space_group": "P-1", "share_of_atoms": 0.333, "formation_energy_eV_per_atom": -2.788, "structure_is_from": "the Materials Project"}, {"formula": "VSbO4", "space_group": "I4_1md", "share_of_atoms": 0.333, "formation_energy_eV_per_atom": -2.094, "structure_is_from": "the Materials Project"}], "energy_above_that_mixture_meV_per_atom": -12}, "structure": {"cell": {"a": 4.498, "c": 8.955}, "sites": [["Al", "2a", 0, 0, 0], ["V", "2a", 0, 0, 0.3317], ["Sb", "2a", 0, 0, 0.6652], ["O", "4c", 0.1896, 0.1896, 0.1627], ["O", "4c", 0.1985, 0.1985, 0.8369], ["O", "4c", 0.2003, 0.2003, 0.4958]], "relaxed_in": "r²SCAN+U (U = 1 eV on V)", "before_relaxation": {"source": "a guess, made by putting other elements into another crystal's structure, and relaxing or resizing it with learned potentials", "space_group": "P4_2nm", "cell": {"a": 4.497, "c": 8.941}, "sites": [["Al", "2a", 0, 0, 0], ["V", "2a", 0, 0, 0.3314], ["Sb", "2a", 0, 0, 0.6652], ["O", "4c", 0.1898, 0.1898, 0.1624], ["O", "4c", 0.198, 0.198, 0.837], ["O", "4c", 0.2011, 0.2011, 0.4962]]}}, "notes_on_the_results": {"notes": ["Through its 6 O, Al shares edges with 1 V and 1 Sb, and corners with 4 V and 4 Sb. Through its 6 O, V shares edges with 1 Al and 1 Sb, and corners with 4 Al and 4 Sb. Through its 6 O, Sb shares edges with 1 Al and 1 V, and corners with 4 Al and 4 V.", "The relaxed crystal is itself among the listed phases, one built by analogy with a form of FeVSbO₆.", "Occupations of the d shells' natural orbitals, out of 1 for each spin, with U = 1 eV on V: V, majority 0.98, 0.35, 0.30, 0.23, 0.22 and minority 0.30, 0.29, 0.18, 0.17, 0.07.", "The electrons with a U may settle in several states, and this is the lowest that a search found in this cell.", "The band gap is indirect, from X to a point near k = (0.38, 0.38, 0.03). The least direct gap lies at a point near k = (0.33, 0.33, 0). Here k is in the reciprocal axes of the conventional cell."]}, "run_times": {"relaxation_and_ground_state": ["The learned potential PET-OMat, first guess at the structure, which DFT may not use (18 atoms): 10 s on 4 vCPUs (Intel Xeon).", "r²SCAN+U single point, 11 runs: from 9 s (18 atoms, 75 k-points, light settings) to 29 s (18 atoms, 216 k-points, spin-polarised) on 4 vCPUs (AMD EPYC), summing to 3.2 min.", "r²SCAN+U single point, 4 runs (spin-polarised): from 12 s (36 atoms, 32 k-points, light settings) to 22 s (18 atoms, 216 k-points) on 16 vCPUs (AMD EPYC), summing to 66 s.", "r²SCAN+U search for the lowest filling of the orbitals, 2 runs (18 atoms, 18 k-points, spin-polarised, light settings): 15 to 59 s each on 4 vCPUs (AMD EPYC).", "r²SCAN+U relaxation (18 atoms, 75 k-points, spin-polarised, 6 steps): 16 s on 16 vCPUs (AMD EPYC).", "r²SCAN+U single point with band energies, 3 runs (18 atoms, 216 k-points, spin-polarised): from 24 s (bands at 52 k-points) to 26 s (bands at 88 k-points) on 16 vCPUs (AMD EPYC), summing to 75 s.", "r²SCAN+U single point with band energies (18 atoms, 36 k-points, bands at 17 k-points, spin-polarised): 25 s on 4 vCPUs (AMD EPYC).", "r²SCAN+U+SOC single point with band energies (18 atoms, 36 k-points, bands at 17 k-points): 40 s on 16 vCPUs (AMD EPYC).", "Together these used 73 vCPU-minutes."]}}